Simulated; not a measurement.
{"formula": "K3GdF6", "space_group": "P2_1/c", "property": "the optical frequencies, with the atoms that move in each", "method": {"name": "lattice dynamics at Γ, starting from the crystal as relaxed in revPBE+D3", "program": "our DFT code", "run_in": "revPBE+D3", "as_run": ["Our DFT code calculated the vibrations at Γ by perturbation theory in revPBE+D3, for the relaxed crystal, in its magnetic order."], "in_general": "The harmonic frequencies at the zone centre of the primitive cell are calculated in the ground state's own method and magnetic order, for a metal or an insulator. They leave out the longitudinal shift, anharmonicity and the rest of the zone, so they can't show that a crystal is stable. Against 15 or more crystals' measurements, r²SCAN's and HSE06's highest frequency was typically 2 or 3% off, more if soft. Our DFT code gives the force constants, or VASP the forces on displaced atoms, from which our own scripts take them. The scripts impose the crystal's symmetry and the acoustic sum rule, and find the modes."}, "notes": ["Our DFT code calculated the vibrations at Γ by perturbation theory in revPBE+D3, for the relaxed crystal, in its magnetic order."], "structure": {"cell": {"a": 6.442, "b": 6.698, "c": 11.144, "beta": 124.37}, "sites": [["K", "2a", 0, 0, 0], ["K", "4e", 0.2283, 0.0523, 0.7449], ["Gd", "2d", 0.5, 0, 0.5], ["F", "4e", 0.1654, 0.1781, 0.4473], ["F", "4e", 0.2556, 0.727, 0.4252], ["F", "4e", 0.3954, 0.0627, 0.2746]], "relaxed_in": "revPBE+D3", "starting_structure": "a calculated one from the Materials Project"}, "values": {"lowest_optical_vibration_at_Γ_in_cm⁻¹": 31, "highest_vibration_at_Γ_without_the_longitudinal_shift_in_cm⁻¹": 439}, "notes_on_the_results": {"notes": ["Optical vibrations at Γ in cm⁻¹, each with the element that has the largest share of its kinetic energy: 31 (45% F), 33 (51% F), 54 (66% F), 55 (83% F), 61 (80% F), 62 (60% Gd), 70 (68% K), 71 (37% K), 85 (62% K), 85 (74% F), 92 (82% K), 92 (66% F), 93 (48% F), 96 (88% K), 97 (63% F), 103 (58% K), 107 (63% K), 112 (52% F), 122 (69% K), 123 (69% F), 127 (51% K), 129 (55% K), 136 (82% K), 139 (41% K), 139 (69% K), 142 (59% K), 146 (55% K), 147 (55% F), 147 (52% F), 152 (45% K), 157 (55% F), 161 (71% K), 172 (70% F), 174 (78% F), 182 (90% F), 184 (53% F), 191 (59% F), 199 (100% F), 202 (54% F), 204 (86% F), 204 (70% F), 206 (100% F), 210 (96% F), 220 (77% F), 228 (99% F), 322 (86% F), 326 (85% F), 328 (85% F), 334 (100% F), 340 (83% F), 343 (100% F), 344 (100% F), 344 (84% F), 356 (81% F), 370 (99% F), 436 (100% F), 439 (100% F). In a polar crystal these are the transverse frequencies.", "Each element's frequency in cm⁻¹, if one of its atoms moved in every primitive cell, all in step, with the other atoms held, as a root mean square over sites and directions: K 127, Gd 163 and F 236. The root mean square of all the frequencies at Γ, with the three acoustic ones as zero, is 202 cm⁻¹."]}, "run_times": {"this_calculation": ["Our DFT code, revPBE+D3 DFPT Γ-point phonons with their ground state (20 atoms, 24 k-points, spin-polarised): 13 min on 16 vCPUs (Intel Xeon)."]}}